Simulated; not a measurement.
{"formula": "VW4Cr", "space_group": "P4/mmm", "property": "electric field gradients and quadrupole couplings", "method": {"name": "r²SCAN", "program": "dft", "known_error": "In our tests on 74 crystals, 83 quadrupole couplings of various elements lay typically 10% from the measured ones, and within 25% four times in five, though small ones can be far off."}, "notes": ["The gradients are for atoms at rest. Vzz is the tensor's principal value of largest size. A coupling is the size of eQVzz/h, for the isotope's tabulated quadrupole moment Q (Stone, IAEA, INDC(NDS)-0833, 2021). A site's number counts its element's sites in the structure's order.", "Spin–orbit coupling is left out, which can move the gradients at and beside W. In our tests it moved some heavy elements' by next to nothing, and Bi's in Bi₂Se₃ by over half.", "We haven't compared a gradient at W1 and W2 with measurement, so the known error doesn't cover it.", "The remaining notes are on the crystal's structure and ground state.", "r²SCAN puts the magnetic metals Cr, Fe and Co too low in energy beside many of their compounds, so one that has been made can seem unstable, most of all where that element is among its competing phases."], "caution": "Some of these results are doubtful; see the notes after them.", "values": {"sites": {"V": {"Vzz_1e21_V_per_m2": 0.77, "asymmetry": 0.0, "Vzz_axis": "along c", "isotope": "51V", "quadrupole_coupling_size_MHz": 0.963, "highest_NQR_line_MHz": 0.206}, "W1": {"Vzz_1e21_V_per_m2": -2.36, "asymmetry": 0.0}, "W2": {"Vzz_1e21_V_per_m2": 1.52, "asymmetry": 0.0}, "Cr": {"Vzz_1e21_V_per_m2": -0.98, "asymmetry": 0.0, "isotope": "53Cr", "quadrupole_coupling_size_MHz": 3.54, "highest_NQR_line_MHz": 1.77}}}, "structure": {"cell": {"a": 3.089, "c": 9.245}, "sites": [["V", "1a", 0, 0, 0], ["W", "2g", 0, 0, 0.339], ["W", "2h", 0.5, 0.5, 0.1656], ["Cr", "1d", 0.5, 0.5, 0.5]], "relaxed_in": "r²SCAN", "starting_structure": "a calculated one from the Alexandria database"}, "ground_state": {"method": "r²SCAN", "program": "dft", "energy_above_hull_meV_per_atom": 82, "magnetic_order": "none"}, "notes_on_the_results": {"notes": ["By Löwdin's projections, V's d orbitals hold 3.95 electrons, and dxy + dx²−y² − (dxz + dyz)/2 − dz² is −0.01, with z along the axis of Vzz. These counts move charge from anions to cations, so they compare only between sites with like neighbours, and to about 0.03 electron. A positive imbalance makes Vzz more positive, but uneven p orbitals, which aren't counted, often outweigh it.", "At W1, W2 and Cr, a coarser mesh of k-points may change the gradient by up to a quarter, or by 0.04 × 10²¹ V/m² where it is small."]}, "run_times": {"this_property": ["r²SCAN single point with electric field gradients (6 atoms, 4,332 k-points): 13 s on 16 vCPUs (AMD EPYC).", "r²SCAN single point with electric field gradients (6 atoms, 2,250 k-points): 23 s on 4 vCPUs (AMD EPYC).", "r²SCAN single point (6 atoms, 968 k-points): 12 s on 4 vCPUs (AMD EPYC).", "Together these used 5.8 vCPU-minutes."]}}